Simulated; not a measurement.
{"formula": "LiSrC3O3N3", "space_group": "C2/c", "property": "lattice thermal conductivity", "of": {"temperature_K": 300}, "method": {"name": "the phonons' Boltzmann equation with three-phonon, four-phonon and isotope scattering, and wave-like tunnelling between branches, on forces from r²SCAN", "program": "The DFT code, phono3py 4.13 and FourPhonon 1.3, with our own scripts for the force constants", "known_error": "In our test of r²SCAN near 300 K on 44 crystals that are bonded in three dimensions, it lay typically 13% above single crystals' measured values and 50% above polycrystals', and one in ten was off by a factor of 2."}, "notes": ["The conductivity is a mean over directions, for the perfect lattice as it is at 0 K, whether or not that survives to this temperature.", "The force constants were fitted to the forces in 70 randomly displaced supercells, with Born charges found by perturbation theory with r²SCAN.", "The strongest bonds set the cubic forces' share, which says little of a loosely held atom.", "The carriers' medians are weighted by the heat that each mode carries, and that of the free path needn't be the product of the other two. These medians follow whichever modes still carry the heat, so more scattering can raise them.", "Branches are counted from the lowest at each wavevector.", "The phonons' mesh has 90 wavevectors, and a listed mode's share of the heat is that of all its equivalent wavevectors together. The modes nearest Γ also stand for the longer waves that the mesh misses, so their shares, and those of the lowest frequencies, depend on the mesh.", "Tunnelling between branches is in the conductivity, and is left out of the shares of the heat and of the medians.", "Wavevectors q are in the reciprocal axes of the conventional cell.", "The remaining notes are on the crystal's structure and ground state.", "The gap in r²SCAN is typically 20 to 30% too narrow, by our tests."], "caution": "Some of these results are doubtful; see the notes after them.", "structure": {"cell": {"a": 11.679, "b": 6.806, "c": 12.407, "beta": 102.87}, "sites": [["Li", "8f", 0.1471, 0.132, 0.0729], ["Sr", "8f", 0.1691, 0.1026, 0.3439], ["C", "8f", 0.0203, 0.2126, 0.6273], ["C", "8f", 0.0786, 0.4669, 0.1518], ["C", "8f", 0.1162, 0.4617, 0.9148], ["O", "8f", 0.042, 0.0277, 0.6392], ["O", "8f", 0.164, 0.3435, 0.1784], ["O", "8f", 0.2221, 0.4758, 0.4471], ["N", "8f", 0.0324, 0.4012, 0.381], ["N", "8f", 0.093, 0.2659, 0.915], ["N", "8f", 0.1082, 0.3414, 0.6582]], "relaxed_in": "r²SCAN", "starting_structure": "a measured one from the Crystallography Open Database"}, "values": {"conductivity_W_per_m_K": 2.0, "conductivity_by_axis_W_per_m_K": {"a": 2.4, "b": 2.0, "c": 1.5}, "principal_conductivities_W_per_m_K": [1.5, 2.0, 2.5], "isotopically_pure_conductivity_W_per_m_K": 2.0, "conductivity_in_100_nm_grains_W_per_m_K": 1.7, "conductivity_by_axis_within_one_100_nm_grain_W_per_m_K": {"a": 2.1, "b": 1.8, "c": 1.3}, "frequency_below_which_heat_is_carried_in_100_nm_grains_cm-1": {"50%": 67, "90%": 171}, "percent_of_heat_by_the_lowest_three_branches_in_100_nm_grains": 48, "lattice_thermal_diffusivity_mm2_per_s": 0.97, "isochoric_heat_capacity_MJ_per_m3_K": 2.08, "heat_carriers": {"median_free_path_nm": 15, "median_speed_km_per_s": 2.8, "median_lifetime_ps": 4.4, "percent_of_heat_capacity_that_carries_half_the_heat": 1.1}, "frequency_below_which_heat_is_carried_cm-1": {"50%": 63, "90%": 163}, "percent_of_heat_by_frequency_cm-1": {"0 to 25": 9, "25 to 50": 27, "50 to 75": 31, "75 to 100": 14, "100 to 125": 4, "125 to 150": 3, "150 to 175": 4, "175 to 200": 3, "200 to 225": 1, "over 225": 4}, "percent_of_heat_by_branch": {"1": 23, "2": 22, "3": 7, "4": 12, "5": 7, "6": 3, "7 to 132": 27}, "modes_that_carry_the_most_heat": [{"branch": 2, "at": "q = (0, 0, 1/3)", "equivalent_wavevectors": 2, "frequency_cm-1": 23, "speed_km_per_s": 3.1, "lifetime_ps": 19, "percent_of_heat": 4.0}, {"branch": 4, "at": "q = (0, 0, 1/3)", "equivalent_wavevectors": 2, "frequency_cm-1": 44, "speed_km_per_s": 4.5, "lifetime_ps": 8.4, "percent_of_heat": 3.6}, {"branch": 1, "at": "q = (0, 1/5, 1/3)", "equivalent_wavevectors": 4, "frequency_cm-1": 44, "speed_km_per_s": 3.1, "lifetime_ps": 9.6, "percent_of_heat": 3.4}, {"branch": 1, "at": "q = (1/3, 0, −1/3)", "equivalent_wavevectors": 2, "frequency_cm-1": 36, "speed_km_per_s": 3.5, "lifetime_ps": 12, "percent_of_heat": 3.2}, {"branch": 5, "at": "q = (0, 1/5, 1/3)", "equivalent_wavevectors": 4, "frequency_cm-1": 73, "speed_km_per_s": 4.4, "lifetime_ps": 4.5, "percent_of_heat": 3.2}, {"branch": 2, "at": "q = (1/3, 1/5, −1/3)", "equivalent_wavevectors": 4, "frequency_cm-1": 51, "speed_km_per_s": 3.2, "lifetime_ps": 6.8, "percent_of_heat": 2.6}, {"branch": 2, "at": "q = (1/3, 0, −1/3)", "equivalent_wavevectors": 2, "frequency_cm-1": 38, "speed_km_per_s": 3.1, "lifetime_ps": 12, "percent_of_heat": 2.5}, {"branch": 2, "at": "q = (1/3, 0, 0)", "equivalent_wavevectors": 2, "frequency_cm-1": 39, "speed_km_per_s": 3.8, "lifetime_ps": 7.8, "percent_of_heat": 2.4}], "heat_capacity_weighted_anharmonic_linewidth_percent_of_frequency": 2.5, "cubic_forces_at_classical_thermal_displacements_percent_of_harmonic": 11, "four_phonon_percent_of_heat_carrying_phonons_scattering": 12, "tunnelling_percent_of_conductivity": 18}, "ground_state": {"method": "r²SCAN", "program": "dft", "energy_above_hull_meV_per_atom": 0, "magnetic_order": "none"}, "notes_on_the_results": {"notes": ["The direction of the lowest principal value lies 2° from c.", "The conductivity would be 14% higher without four-phonon scattering, and unchanged in the relaxation-time approximation.", "Our own correction for the longest sound waves, which phono3py's mesh samples poorly, gives 15% of the conductivity.", "The grains' walls are taken to scatter every phonon. The conductivity in grains includes 0.37 W/(m K) of tunnelling, which was calculated again with the walls' scattering added to the modes' widths. The values by axis within one grain include tunnelling.", "Tunnelling isn't calculated again for the mean values without four-phonon scattering and with one isotope of each element, but is held at 0.37 W/(m K).", "By the fitted force constants, the lowest optical mode at Γ is 54 cm⁻¹, moving the atoms mostly along b, with 33% of its kinetic energy on Sr, 24% on O, 21% on N and 17% on C; and the lowest mode of the waves that double the cell, at q = (0, 0, 1/2), is 28 cm⁻¹, moving the atoms mostly along b, with 40% of its kinetic energy on Sr, 22% on O, 19% on N and 16% on C. Under 40 cm⁻¹ the fit can be off by tens of cm⁻¹, and can hide a weak instability. A mode can be low because its atoms are heavy, so these shares needn't show which atom is held most loosely.", "A separate calculation of its harmonic spectrum, by frozen waves, found no imaginary mode at its own wavevectors."]}, "run_times": {"this_property": ["Drawing of randomly displaced supercells: 7 s on 4 vCPUs (Intel Xeon).", "r²SCAN single point, 68 runs: from 7 s (176 atoms, 1 k-point) to 29 s (220 atoms, 4 k-points) on 16 vCPUs, summing to 16 min.", "r²SCAN single point, 6 runs (132 atoms, 1 k-point): 15 to 17 s each on 4 vCPUs (AMD EPYC), summing to 93 s.", "r²SCAN DFPT permittivity and Born charges with their ground state (44 atoms, 24 k-points, further k-points of its own for the field's response): 39 s on 16 vCPUs (Intel Xeon).", "phono3py and FourPhonon, phonon Boltzmann transport with three-phonon scattering and randomly sampled four-phonon processes, after a fit of force constants to given forces (44 atoms, 90 three-phonon q-points): 19 min on 16 vCPUs (AMD EPYC).", "Together these used 9.7 vCPU-hours."]}}